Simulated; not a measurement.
{"series": "Rh(acac)(CO)2* + O* → Rh(CH3C(O)CHC(CH2)O)(CO)2* + OH* (acac is acetylacetonate, C5H7O2), on the clean faces of conductors", "what_changes": "the face", "about": "These values are gathered from the members' own records, and the series may have further members that aren't given here. A pair of members is compared in the methods that have both. The methods disagree on it if two put it in opposite orders, each by more than any stated margin, and it's otherwise too close to tell if one is within that margin. Signs are counted likewise. A percentage is null where the mean size is within the margin. Agreement between methods doesn't show that they're right.", "quantities": [{"quantity": "the reaction's energy, in eV", "methods_and_checks": ["Plane-wave PAW DFT. rev-vdW-DF2 made the structures and vibrations, from starts that learned potentials proposed, and r²SCAN+rVV10, optB88-vdW and RPBE are single points on those structures. optB88-vdW is close kin to rev-vdW-DF2, so their agreement shows little, and RPBE has no dispersion, so it binds large fragments too weakly. A star marks what is adsorbed. Each fragment is alone in its cell on a clean face, where a film that grows is crowded and rough. Energies are electronic, with no zero-point energy unless they say so. Against 9 binding energies of H, O and small molecules on Ru, Rh and Ir, derived from measurements, the mean absolute error was 0.33 eV (29% of the mean size) in rev-vdW-DF2, 0.49 (43%) in r²SCAN+rVV10, 0.33 (29%) in optB88-vdW and 0.29 (25%) in RPBE. In rev-vdW-DF2, all of them were too strong. RPBE's error is mostly that of NH₃ and two alkanes, which it binds too weakly or not at all. In rev-vdW-DF2, 7 differences between them of over 0.2 eV (0.61 on average) were 25% off, and 100% had the right sign. So rev-vdW-DF2 missed our pass mark (0.2 eV and 25%, with differences under 50% off and 85% right in sign). Trends between faces are barely tested. No measured case had a halogen, a precursor or a large ligand, or was on Mo or a compound. In all 26 whole reactions that were checked against tabulated enthalpies (of metal halides, carbonyls and RuO₄), all four methods put the way from the gaseous precursor to the film too far uphill, by a mean 1.6 to 1.9 eV a molecule (47% to 57% of the mean size). Their spread doesn't show this error, and how it's shared among the steps is unknown."], "members": [{"member": "Rh(100)", "rev-vdW-DF2": -0.17, "r²SCAN+rVV10": -0.23, "optB88-vdW": -0.14, "RPBE": -0.13}, {"member": "Rh(111)", "rev-vdW-DF2": -0.15, "r²SCAN+rVV10": -0.26, "optB88-vdW": -0.11, "RPBE": -0.01}, {"member": "Rh(211)", "rev-vdW-DF2": -0.39, "r²SCAN+rVV10": -0.54, "optB88-vdW": -0.31, "RPBE": -0.11}], "agreement": {"margin": 0.05, "all methods but RPBE": {"on_each_member's_sign": {"agree": 3, "disagree": 0}, "on_each_pair's_order": {"agree": 2, "disagree": 0, "too_close_to_tell": 1}}, "all methods": {"on_each_member's_sign": {"agree": 2, "disagree": 0, "too_close_to_tell": 1}, "on_each_pair's_order": {"agree": 1, "disagree": 0, "too_close_to_tell": 2}}, "r²SCAN+rVV10 against rev-vdW-DF2": {"on_each_member's_sign": {"agree": 3, "disagree": 0}, "on_each_pair's_order": {"agree": 2, "disagree": 0, "too_close_to_tell": 1}, "mean_difference": -0.107, "mean_absolute_difference_as_percent_of_the_mean_size": 45.1, "mean_absolute_difference_in_changes_between_members_as_percent_of_their_mean_size": 37.5}, "optB88-vdW against rev-vdW-DF2": {"on_each_member's_sign": {"agree": 3, "disagree": 0}, "on_each_pair's_order": {"agree": 2, "disagree": 0, "too_close_to_tell": 1}, "mean_difference": 0.05, "mean_absolute_difference_as_percent_of_the_mean_size": 21.1, "mean_absolute_difference_in_changes_between_members_as_percent_of_their_mean_size": 20.8}, "RPBE against rev-vdW-DF2": {"on_each_member's_sign": {"agree": 2, "disagree": 0, "too_close_to_tell": 1}, "on_each_pair's_order": {"agree": 1, "disagree": 0, "too_close_to_tell": 2}, "mean_difference": 0.153, "mean_absolute_difference_as_percent_of_the_mean_size": 64.8, "mean_absolute_difference_in_changes_between_members_as_percent_of_their_mean_size": 100.0}}}, {"quantity": "the barrier, as the rise from the reactants to the highest of them, the top and the products, in eV", "methods_and_checks": ["Plane-wave PAW DFT. rev-vdW-DF2 made the structures and vibrations, from starts that learned potentials proposed, and r²SCAN+rVV10, optB88-vdW and RPBE are single points on those structures. optB88-vdW is close kin to rev-vdW-DF2, so their agreement shows little, and RPBE has no dispersion, so it binds large fragments too weakly. A star marks what is adsorbed. Each fragment is alone in its cell on a clean face, where a film that grows is crowded and rough. Energies are electronic, with no zero-point energy unless they say so. Against 15 barriers of small molecules on Ru, Rh, Ir and NiAl, derived from measurements (three are those of functionals that match molecular beams, one of them RPBE), the mean absolute error was 0.41 eV (46% of the mean size) in rev-vdW-DF2, 0.50 (55%) in r²SCAN+rVV10, 0.35 (39%) in optB88-vdW and 0.16 (18%) in RPBE. On average rev-vdW-DF2 put the 7 from the gas 0.56 eV (77%) too low, the 5 splittings on the surface 0.29 eV (31%) too low and the 3 recombinations 0.28 eV (22%) too high. In rev-vdW-DF2, 29 differences between them of over 0.2 eV (0.87 on average) were 58% off, and 86% had the right sign. So rev-vdW-DF2 missed our pass mark (0.2 eV and 25%, with differences under 50% off and 85% right in sign). RPBE met it. Trends between faces are barely tested. No measured case had a halogen, a precursor or a large ligand, or was on Mo or a silicide. In all 26 whole reactions that were checked against tabulated enthalpies (of metal halides, carbonyls and RuO₄), all four methods put the way from the gaseous precursor to the film too far uphill, by a mean 1.6 to 1.9 eV a molecule (47% to 57% of the mean size). Their spread doesn't show this error, and how it's shared among the steps is unknown."], "members": [{"member": "Rh(100)", "rev-vdW-DF2": 0.92, "r²SCAN+rVV10": 0.96, "optB88-vdW": 0.99, "RPBE": 1.03}, {"member": "Rh(111)", "rev-vdW-DF2": 0.93, "r²SCAN+rVV10": 0.97, "optB88-vdW": 0.93, "RPBE": 0.96}, {"member": "Rh(211)", "rev-vdW-DF2": 1.36, "r²SCAN+rVV10": 1.34, "optB88-vdW": 1.42, "RPBE": 1.6}], "agreement": {"margin": 0.05, "all methods but RPBE": {"on_each_member's_sign": {"agree": 3, "disagree": 0}, "on_each_pair's_order": {"agree": 2, "disagree": 0, "too_close_to_tell": 1}}, "all methods": {"on_each_member's_sign": {"agree": 3, "disagree": 0}, "on_each_pair's_order": {"agree": 2, "disagree": 0, "too_close_to_tell": 1}}, "r²SCAN+rVV10 against rev-vdW-DF2": {"on_each_member's_sign": {"agree": 3, "disagree": 0}, "on_each_pair's_order": {"agree": 2, "disagree": 0, "too_close_to_tell": 1}, "mean_difference": 0.02, "mean_absolute_difference_as_percent_of_the_mean_size": 3.1, "mean_absolute_difference_in_changes_between_members_as_percent_of_their_mean_size": 13.6}, "optB88-vdW against rev-vdW-DF2": {"on_each_member's_sign": {"agree": 3, "disagree": 0}, "on_each_pair's_order": {"agree": 2, "disagree": 0, "too_close_to_tell": 1}, "mean_difference": 0.0433, "mean_absolute_difference_as_percent_of_the_mean_size": 4.0, "mean_absolute_difference_in_changes_between_members_as_percent_of_their_mean_size": 15.9}, "RPBE against rev-vdW-DF2": {"on_each_member's_sign": {"agree": 3, "disagree": 0}, "on_each_pair's_order": {"agree": 2, "disagree": 0, "too_close_to_tell": 1}, "mean_difference": 0.127, "mean_absolute_difference_as_percent_of_the_mean_size": 11.8, "mean_absolute_difference_in_changes_between_members_as_percent_of_their_mean_size": 47.7}}}]}